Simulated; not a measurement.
{"material": "amorphous Sc₀.₇Hf₀.₃O₁.₆₅ on monolayer WS₂", "family": "amorphous insulators on monolayer channels", "design": {"channel": "WS2", "host": "Sc", "guest": "Hf", "share": 0.3, "nitrogen": 0}, "what": "one periodic stack of partly crystallised Sc₀.₇Hf₀.₃O₁.₆₅ and monolayer WS₂, with two interfaces", "formula": "Hf13Sc30W12H8O75S24", "method": "A stack is periodic, with one perfect trigonal prismatic sheet of 12 formula units between the two faces of a film of the insulator. The film was melted and quenched alone by the learned potential PET-MAD, with every mass set to 25 u, and four hydrogens on each face, which extra anions balance (two H₂O in an oxide). Restraints kept it within 21 Å, the anions apart, and each hydrogen on an anion near its face. That potential, with D3's dispersion, laid the sheet on the film and set the stack's height. Then r²SCAN+rVV10 relaxed its atoms for up to about eight steps at Γ, and r²SCAN at one other k-point lined up the sheet and the film's middle by the potentials at their atoms. The insulator's edges are medians over 6 cells of the glass alone, which PET-MAD quenched and r²SCAN relaxed. They are from PBE0 with 1/ε∞ of exact exchange, in one snapshot of PET-MAD's zero-point and 300 K vibrations. The sheet is cut from the 2H crystal, as r²SCAN+rVV10 relaxes that. Its edges are the free sheet's in HSE06, each moved as spin–orbit coupling moves r²SCAN's. The code is our DFT code, but for the crystal, the spin–orbit shifts and the glass's ε∞, which are VASP's.", "check_against_measurements": {"summary": "This method failed its check, against 20 barriers for holes by photoemission on MoS₂ and WS₂ of one or more layers. A change of insulator was 1.31 eV off (root mean square), where 0.5 was allowed and predicting no change gives 1.28. The values were 1.0 eV off, and the worst, one each of TiO₂ and ZnO, 2.5 eV. Three changes of channel on silica were 0.95 eV off, against 0.57. Six conduction edges by internal photoemission were from 0.4 eV too low to 1.4 eV too high. These figures are from before hydrogen was tethered to the anions in the melt. The channel's gap, which the barrier for electrons subtracts, is unchecked, as are the density, the permittivity and the bonds.", "properties": {}}, "caveats": ["The barriers rest on the dipoles of the film's faces, which the potential and the assumed amount of hydrogen set, and the standard errors leave that out. The potential feels no long-range field, and nothing keeps a film unpolarised. So a stack's barriers are for the film's middle, between faces whose own can differ by 2 eV. An insulator that is grown on a sheet may meet it quite differently, and its screening of the sheet's gap isn't included.", "A stack has a gap if r²SCAN gives it over 0.3 eV at its one k-point. The others are averaged in, and the mean is unsound if they are the majority.", "By our own rule, a cell is partly crystallised if its cations' strongest Bragg peak is over half a perfect crystal's. Glassy ones have 0.15 to 0.4 of it, and some lie between.", "The hybrid's gaps of these glasses can miss those of real films by about 2 eV either way. Silica's is 9.9 eV against a measured 8.9 (Afanas'ev and Stesmans, 2000).", "The quick quench leaves defects in some films, such as molecules of water, or silicon with under four anions."], "this_stack": {"electron_barrier_ev": 2.153, "hole_barrier_ev": 1.728, "r2scan_gap_at_one_k_point_ev": 2.341}, "mean_of_all_stacks": {"electron_barrier_ev": 2.224, "hole_barrier_ev": 1.654, "percent_with_a_gap": 100.0}, "partly_crystallised": true, "strongest_bragg_peak_of_the_cations": 0.529, "closest_pair_across_without_hydrogen": {"atoms": "S–O", "angstrom": 2.84}, "hydrogens_on_no_anion": 0, "oxygens_with_two_or_more_hydrogens": 0, "quench_ps": 14.1, "structure_from_learned_potential": {"lattice_angstrom": [[10.97, 0.0, 0.0], [-5.485, 9.5, 0.0], [0.0, 0.0, 22.548]], "sites_fractional": [["W", 0.1868, 0.6606, 0.0647], ["S", 0.8535, 0.3265, 0.9965], ["S", 0.8533, 0.3274, 0.1335], ["W", 0.3538, 0.9936, 0.0644], ["S", 0.0208, 0.6604, 0.995], ["S", 0.0197, 0.6612, 0.1339], ["W", 0.1876, 0.1607, 0.0643], ["S", 0.8555, 0.8276, 0.9936], ["S", 0.8539, 0.8283, 0.1319], ["W", 0.3538, 0.4936, 0.0641], ["S", 0.0223, 0.1623, 0.9948], ["S", 0.0192, 0.1595, 0.1329], ["W", 0.5189, 0.8255, 0.0631], ["S", 0.1862, 0.4936, 0.9952], ["S", 0.1878, 0.4941, 0.1338], ["W", 0.5202, 0.3261, 0.0641], ["S", 0.1874, 0.9939, 0.9948], ["S", 0.1867, 0.9938, 0.1336], ["W", 0.6887, 0.6608, 0.0627], ["S", 0.3538, 0.3272, 0.995], ["S", 0.3549, 0.3283, 0.1335], ["W", 0.8553, 0.9939, 0.0628], ["S", 0.5199, 0.6592, 0.9939], ["S", 0.5236, 0.6615, 0.1314], ["W", 0.6863, 0.1603, 0.0645], ["S", 0.3522, 0.8265, 0.9947], ["S", 0.3552, 0.8274, 0.1337], ["W", 0.8548, 0.4943, 0.0642], ["S", 0.5206, 0.1601, 0.995], ["S", 0.5203, 0.1605, 0.1339], ["W", 0.0209, 0.8273, 0.0638], ["S", 0.6881, 0.4926, 0.9942], ["S", 0.6874, 0.4938, 0.1325], ["W", 0.0205, 0.3272, 0.0645], ["S", 0.6866, 0.994, 0.9947], ["S", 0.687, 0.9906, 0.1313], ["O", 0.6739, 0.9673, 0.7771], ["Sc", 0.6545, 0.6428, 0.4161], ["O", 0.2257, 0.1911, 0.6353], ["O", 0.6663, 0.5207, 0.6812], ["O", 0.7193, 0.1447, 0.2469], ["Sc", 0.637, 0.6088, 0.5969], ["Sc", 0.5492, 0.0461, 0.3061], ["Hf", 0.0966, 0.5954, 0.3408], ["O", 0.0022, 0.4502, 0.2655], ["Sc", 0.6272, 0.9076, 0.5913], ["O", 0.1184, 0.9926, 0.3966], ["Hf", 0.7339, 0.8474, 0.7255], ["O", 0.5252, 0.3962, 0.2709], ["O", 0.389, 0.0863, 0.3197], ["O", 0.4747, 0.2684, 0.7131], ["Sc", 0.4565, 0.6943, 0.5008], ["O", 0.7507, 0.1595, 0.4427], ["O", 0.6101, 0.7389, 0.6522], ["Hf", 0.8695, 0.1539, 0.7939], ["O", 0.3545, 0.4532, 0.6896], ["O", 0.9804, 0.7569, 0.8452], ["O", 0.6455, 0.4418, 0.8009], ["O", 0.6415, 0.7599, 0.5436], ["Sc", 0.2552, 0.3408, 0.57], ["O", 0.477, 0.3967, 0.585], ["O", 0.8669, 0.4355, 0.6452], ["O", 0.5884, 0.7935, 0.429], ["O", 0.0846, 0.3648, 0.6257], ["Sc", 0.5067, 0.3448, 0.4997], ["O", 0.5408, 0.244, 0.4309], ["O", 0.5156, 0.6037, 0.3469], ["O", 0.0984, 0.7366, 0.4017], ["O", 0.1861, 0.0748, 0.7365], ["O", 0.3402, 0.5868, 0.5806], ["Sc", 0.8854, 0.643, 0.6772], ["Sc", 0.6984, 0.3569, 0.7126], ["O", 0.6791, 0.2534, 0.3338], ["O", 0.9474, 0.6432, 0.3084], ["O", 0.8337, 0.7362, 0.7482], ["Sc", 0.9307, 0.1364, 0.6286], ["Sc", 0.3623, 0.4582, 0.2852], ["Hf", 0.0267, 0.8975, 0.7807], ["O", 0.0393, 0.1481, 0.5513], ["Sc", 0.359, 0.1465, 0.7851], ["O", 0.3331, 0.3236, 0.7894], ["O", 0.2396, 0.5132, 0.3421], ["O", 0.0827, 0.9108, 0.5407], ["O", 0.542, 0.1957, 0.5462], ["O", 0.439, 0.6415, 0.2484], ["Sc", 0.7507, 0.3, 0.5736], ["O", 0.2005, 0.6298, 0.6922], ["O", 0.6178, 0.1914, 0.6527], ["O", 0.4577, 0.862, 0.6628], ["O", 0.8975, 0.4557, 0.8782], ["O", 0.0379, 0.375, 0.7936], ["O", 0.8934, 0.0093, 0.4604], ["O", 0.2852, 0.778, 0.3216], ["Sc", 0.0957, 0.9699, 0.6291], ["O", 0.1732, 0.2706, 0.2632], ["Hf", 0.5176, 0.4836, 0.7492], ["Sc", 0.8696, 0.2687, 0.3113], ["O", 0.1609, 0.3998, 0.5038], ["O", 0.2019, 0.0123, 0.8422], ["O", 0.3232, 0.3096, 0.3619], ["O", 0.0939, 0.2298, 0.4229], ["Sc", 0.2687, 0.4273, 0.4234], ["Sc", 0.2689, 0.8793, 0.5421], ["O", 0.0012, 0.221, 0.7157], ["O", 0.9056, 0.1182, 0.3346], ["Hf", 0.5883, 0.0394, 0.7159], ["O", 0.8461, 0.6814, 0.5949], ["Sc", 0.5348, 0.063, 0.4709], ["Sc", 0.1128, 0.5068, 0.5607], ["Sc", 0.2807, 0.9262, 0.3834], ["O", 0.947, 0.4166, 0.3824], ["Sc", 0.743, 0.5167, 0.2759], ["Hf", 0.4257, 0.7319, 0.3617], ["O", 0.7336, 0.4641, 0.5042], ["O", 0.8587, 0.1808, 0.8795], ["O", 0.4813, 0.9544, 0.3924], ["O", 0.7821, 0.8075, 0.3539], ["Sc", 0.1032, 0.1454, 0.3392], ["Sc", 0.2709, 0.8432, 0.6927], ["O", 0.9148, 0.9926, 0.7887], ["O", 0.5548, 0.6756, 0.7605], ["O", 0.6056, 0.8951, 0.3136], ["O", 0.92, 0.3837, 0.5186], ["Sc", 0.0255, 0.4391, 0.7039], ["Sc", 0.3897, 0.6452, 0.6659], ["Sc", 0.7568, 0.9674, 0.3931], ["O", 0.7416, 0.2236, 0.7581], ["O", 0.0752, 0.8191, 0.6979], ["Hf", 0.9596, 0.7954, 0.3632], ["O", 0.2877, 0.2265, 0.5044], ["Sc", 0.7623, 0.3685, 0.4225], ["Sc", 0.6361, 0.7409, 0.2765], ["Sc", 0.4374, 0.2015, 0.6245], ["O", 0.046, 0.9506, 0.294], ["O", 0.9085, 0.525, 0.7478], ["O", 0.7337, 0.0122, 0.6685], ["O", 0.11, 0.6837, 0.5469], ["O", 0.7859, 0.1251, 0.5643], ["O", 0.3981, 0.9895, 0.7528], ["O", 0.2957, 0.9798, 0.6229], ["Hf", 0.2028, 0.2626, 0.7165], ["Sc", 0.9227, 0.6675, 0.5171], ["Hf", 0.4919, 0.288, 0.3461], ["O", 0.317, 0.986, 0.4694], ["O", 0.9237, 0.9544, 0.6612], ["O", 0.7549, 0.6758, 0.2421], ["Hf", 0.1025, 0.0565, 0.4804], ["O", 0.8626, 0.7248, 0.445], ["Hf", 0.9425, 0.2158, 0.487], ["O", 0.472, 0.8898, 0.5321], ["O", 0.6864, 0.4855, 0.3707], ["O", 0.312, 0.6432, 0.4375], ["Hf", 0.8486, 0.5616, 0.8247], ["O", 0.4738, 0.5104, 0.4681], ["H", 0.7373, 0.0854, 0.2211], ["H", 0.0536, 0.4604, 0.2295], ["H", 0.0074, 0.9188, 0.255], ["H", 0.1305, 0.2331, 0.2253], ["H", 0.191, 0.9666, 0.8799], ["H", 0.0408, 0.4315, 0.8272], ["H", 0.8671, 0.3573, 0.8855], ["H", 0.7948, 0.107, 0.9058]]}, "structure_after_r2scan": {"lattice_angstrom": [[10.97, 0.0, 0.0], [-5.485, 9.5, 0.0], [0.0, 0.0, 22.548]], "sites_fractional": [["W", 0.2414, 0.6486, 0.0629], ["S", 0.9078, 0.3171, 0.995], ["S", 0.9084, 0.3146, 0.1329], ["W", 0.408, 0.9816, 0.0619], ["S", 0.0741, 0.6474, 0.9933], ["S", 0.076, 0.6504, 0.1329], ["W", 0.2419, 0.1484, 0.0615], ["S", 0.9084, 0.8151, 0.9923], ["S", 0.9092, 0.8158, 0.1318], ["W", 0.4081, 0.482, 0.062], ["S", 0.0745, 0.1488, 0.9924], ["S", 0.075, 0.1473, 0.131], ["W", 0.5737, 0.8138, 0.062], ["S", 0.2407, 0.482, 0.9927], ["S", 0.2416, 0.4816, 0.1321], ["W", 0.574, 0.3153, 0.0626], ["S", 0.2415, 0.9811, 0.9922], ["S", 0.242, 0.9823, 0.1318], ["W", 0.7419, 0.6496, 0.0624], ["S", 0.4087, 0.3155, 0.9922], ["S", 0.4066, 0.3148, 0.1317], ["W", 0.9084, 0.981, 0.062], ["S", 0.5751, 0.6483, 0.992], ["S", 0.5749, 0.6481, 0.131], ["W", 0.7408, 0.1489, 0.0633], ["S", 0.4072, 0.814, 0.9926], ["S", 0.4086, 0.8156, 0.1321], ["W", 0.9086, 0.4827, 0.0639], ["S", 0.5756, 0.1495, 0.9927], ["S", 0.5724, 0.1481, 0.1318], ["W", 0.0751, 0.8154, 0.0622], ["S", 0.7423, 0.4824, 0.9938], ["S", 0.7404, 0.4825, 0.1332], ["W", 0.0748, 0.3154, 0.0625], ["S", 0.7414, 0.9826, 0.9932], ["S", 0.741, 0.9798, 0.1318], ["O", 0.6424, 0.9615, 0.779], ["Sc", 0.6359, 0.6455, 0.4156], ["O", 0.2057, 0.1977, 0.6401], ["O", 0.6502, 0.5195, 0.6809], ["O", 0.7072, 0.1444, 0.2481], ["Sc", 0.6183, 0.609, 0.599], ["Sc", 0.5352, 0.0524, 0.3079], ["Hf", 0.0799, 0.5998, 0.3438], ["O", 0.9924, 0.4566, 0.2673], ["Sc", 0.6063, 0.9096, 0.5927], ["O", 0.1004, 0.9978, 0.3964], ["Hf", 0.7076, 0.8406, 0.7272], ["O", 0.5086, 0.4008, 0.2714], ["O", 0.3744, 0.0914, 0.32], ["O", 0.4579, 0.2699, 0.7155], ["Sc", 0.4372, 0.6956, 0.5019], ["O", 0.7317, 0.1649, 0.4443], ["O", 0.5847, 0.7354, 0.6545], ["Hf", 0.8341, 0.1358, 0.7921], ["O", 0.3452, 0.4604, 0.6904], ["O", 0.9612, 0.7536, 0.8435], ["O", 0.6361, 0.4446, 0.8007], ["O", 0.6204, 0.7607, 0.5461], ["Sc", 0.2342, 0.3415, 0.5729], ["O", 0.4567, 0.3994, 0.5859], ["O", 0.8482, 0.4352, 0.6451], ["O", 0.5695, 0.7966, 0.4307], ["O", 0.0722, 0.366, 0.6299], ["Sc", 0.4868, 0.348, 0.5002], ["O", 0.5226, 0.2478, 0.4313], ["O", 0.4979, 0.6136, 0.3447], ["O", 0.0808, 0.7439, 0.4031], ["O", 0.1548, 0.0904, 0.7428], ["O", 0.3184, 0.5849, 0.5799], ["Sc", 0.8706, 0.6454, 0.6768], ["Sc", 0.6816, 0.3582, 0.7141], ["O", 0.665, 0.2621, 0.3337], ["O", 0.9284, 0.6418, 0.3109], ["O", 0.8155, 0.7359, 0.745], ["Sc", 0.9079, 0.1358, 0.6314], ["Sc", 0.3476, 0.4644, 0.2845], ["Hf", 0.0042, 0.897, 0.7799], ["O", 0.0205, 0.1489, 0.5536], ["Sc", 0.3328, 0.1489, 0.7855], ["O", 0.3232, 0.3333, 0.7921], ["O", 0.2268, 0.521, 0.3424], ["O", 0.0618, 0.912, 0.5399], ["O", 0.5231, 0.2007, 0.5473], ["O", 0.4321, 0.6345, 0.2381], ["Sc", 0.7294, 0.2984, 0.5756], ["O", 0.1747, 0.6362, 0.6825], ["O", 0.5976, 0.1924, 0.654], ["O", 0.4366, 0.8638, 0.6623], ["O", 0.8927, 0.4514, 0.8769], ["O", 0.1156, 0.4147, 0.7747], ["O", 0.8735, 0.0135, 0.462], ["O", 0.2674, 0.7827, 0.3236], ["Sc", 0.0756, 0.9801, 0.6275], ["O", 0.1502, 0.2809, 0.2639], ["Hf", 0.5047, 0.4859, 0.7506], ["Sc", 0.8545, 0.2752, 0.3127], ["O", 0.1377, 0.3999, 0.5056], ["O", 0.1817, 0.0029, 0.8414], ["O", 0.3054, 0.3139, 0.3626], ["O", 0.0758, 0.2315, 0.4244], ["Sc", 0.2492, 0.4298, 0.4244], ["Sc", 0.2492, 0.8829, 0.5414], ["O", 0.962, 0.2154, 0.7191], ["O", 0.8873, 0.1226, 0.3367], ["Hf", 0.5631, 0.0398, 0.7163], ["O", 0.8279, 0.6843, 0.5958], ["Sc", 0.5167, 0.0675, 0.4718], ["Sc", 0.0918, 0.5094, 0.5626], ["Sc", 0.2629, 0.9327, 0.3835], ["O", 0.931, 0.4203, 0.3855], ["Sc", 0.7264, 0.5214, 0.2765], ["Hf", 0.4077, 0.7386, 0.3652], ["O", 0.7134, 0.4727, 0.5023], ["O", 0.8864, 0.2007, 0.874], ["O", 0.4649, 0.96, 0.3935], ["O", 0.7639, 0.8126, 0.3547], ["Sc", 0.085, 0.1499, 0.3399], ["Sc", 0.2499, 0.8488, 0.6896], ["O", 0.88, 0.9786, 0.79], ["O", 0.5411, 0.6758, 0.7667], ["O", 0.5836, 0.8961, 0.3138], ["O", 0.8997, 0.3859, 0.5217], ["Sc", 0.0101, 0.4449, 0.7018], ["Sc", 0.365, 0.6445, 0.664], ["Sc", 0.7393, 0.9702, 0.3942], ["O", 0.7174, 0.2215, 0.7614], ["O", 0.0581, 0.8305, 0.6978], ["Hf", 0.9414, 0.7997, 0.3631], ["O", 0.2682, 0.2297, 0.5061], ["Sc", 0.744, 0.3746, 0.4233], ["Sc", 0.6184, 0.7462, 0.2753], ["Sc", 0.4162, 0.2072, 0.6268], ["O", 0.0258, 0.9552, 0.2934], ["O", 0.8961, 0.5252, 0.7479], ["O", 0.7093, 0.0102, 0.6712], ["O", 0.091, 0.6863, 0.5466], ["O", 0.7652, 0.1264, 0.5666], ["O", 0.372, 0.9919, 0.7507], ["O", 0.2755, 0.9866, 0.6218], ["Hf", 0.1806, 0.2836, 0.7234], ["Sc", 0.9057, 0.6754, 0.517], ["Hf", 0.4739, 0.2929, 0.3466], ["O", 0.2994, 0.9925, 0.4695], ["O", 0.9018, 0.9565, 0.6608], ["O", 0.7441, 0.6845, 0.2436], ["Hf", 0.0835, 0.0609, 0.4805], ["O", 0.8438, 0.731, 0.4446], ["Hf", 0.9232, 0.2188, 0.4886], ["O", 0.4517, 0.8921, 0.5329], ["O", 0.6663, 0.49, 0.371], ["O", 0.2898, 0.6464, 0.4398], ["Hf", 0.8381, 0.5557, 0.8263], ["O", 0.4529, 0.5135, 0.4671], ["H", 0.7299, 0.081, 0.2278], ["H", 0.059, 0.4458, 0.2431], ["H", 0.9776, 0.9207, 0.2561], ["H", 0.1206, 0.2335, 0.2262], ["H", 0.1725, 0.9415, 0.8737], ["H", 0.1709, 0.477, 0.8062], ["H", 0.8911, 0.3624, 0.8822], ["H", 0.8612, 0.1385, 0.9077]]}, "definitions": "The barrier for holes is the channel's valence edge less the insulator's, and that for electrons is the insulator's conduction edge less the channel's. By our own rule, the glass's valence edge passes over one filled level for every 20 anions, which in oxides usually puts it 0.2 to 0.7 eV under the highest, and with nitrogen can put it further. Its conduction edge passes over up to as many empty levels that are spread over fewer than ten atoms.", "run_times": ["r²SCAN and HSE06 on the channel in our DFT code, 2 runs (3 to 12 atoms): 22 to 28 s each on 16 vCPUs (AMD EPYC, Intel Xeon).", "melt, quench and vibrations of the glass with PET-MAD, 6 runs (106 atoms): 2,144 to 2,496 s each on 4 vCPUs (AMD EPYC).", "r²SCAN relaxation of the glass in our DFT code, 6 runs (106 atoms): 123 to 432 s each on 16 vCPUs (AMD EPYC).", "levels of the glass in our DFT code, once with HSE06 and twice with dielectric-dependent PBE0, 6 runs (106 atoms): 331 to 593 s each on 16 vCPUs (AMD EPYC).", "melt and quench of the film with PET-MAD, 16 runs (126 atoms): 1,085 to 2,797 s each on 4 vCPUs (AMD EPYC, Intel Xeon).", "relaxation of the sheet on the film with PET-MAD and D3, 16 runs (162 atoms): 327 to 798 s each on 4 vCPUs (AMD EPYC, Intel Xeon).", "r²SCAN+rVV10 relaxation of the stack in our DFT code, 16 runs (162 atoms): 75 to 151 s each on 16 vCPUs (AMD EPYC, Intel Xeon)."]}